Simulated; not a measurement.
{"property": "XPS core-level shifts at a defect", "host": "monoclinic HfO₂", "formula": "HfO2", "space_group": "P2_1/c", "defect": "an interstitial O next to an interstitial O", "symbol": "O_i–O_i(+2)", "charge": 2, "series": ["Core-level shifts of the host's atoms around native defects in monoclinic HfO₂"], "method": "Every value is calculated by DFT, and not measured, in the plane-wave PAW program VASP 6.6.1. The cell has 144 sites, on a lattice from r²SCAN in our DFT code, with one mean-value k-point, a cutoff of 410 eV and the PAW files Hf_sv_GW and O. The start is the lowest state of this charge in an earlier search of many sites, shapes and spins, in r²SCAN and HSE06. Its relaxation is in the meta-GGA r²SCAN, as a closed shell. That state's bonds, charges and core levels are used to choose at most three atoms, within 5.5 Å of the defect. On that structure, r²SCAN, the screened hybrid HSE06 and the GGA PBEsol give each one's binding energy as the difference of two total energies (ΔSCF), without and with a whole core hole. Its electron leaves the cell, the valence electrons relax, and the atoms and the other core electrons are held. The hole has no spin, and there is no spin–orbit coupling. Such an energy holds a constant of the PAW file, so only its shift is given, from a reference in the same supercell. Our own code aligns each cell with the perfect one by its far atoms' core levels, and takes out the potential of a charged defect's images, as Kumagai and Oba's point charges (Phys. Rev. B 89, 195205) in the crystal's calculated static permittivity. Bader charges are from critic2, with the smooth valence density summed in the whole density's basins, so they can differ from all-electron ones. The warm-ups start from neutral atoms' density, which in a charged cell draws a harmless warning from VASP's mixer (BRMIX).", "definitions": "A positive shift is to a higher binding energy. It's that between two peaks of one sample, with one Fermi level, in the limit of few defects. A defect that moves the Fermi level also moves all the peaks together, which isn't counted. A charged defect's own potential is counted, with no screening by free carriers or by a nearby defect of the other sign. The initial-state part is from the Kohn–Sham core level in the ground state, and the screening part is the rest, which is negative where the electrons screen the hole better than at the reference. The final state is the one that an SCF with a closed shell reached, and there are no satellites, widths or intensities. Few atoms lie beside a dilute defect, so a shift doesn't show that its peak could be seen. A small v is a vacancy.", "lab_check": "This method missed its lab check, whose mark was a mean miss of 25%. On 36 shifts of a host's atom with one or two known bonds changed, r²SCAN's mean miss was 0.63 eV, or 56% of the measured shifts' mean size (59% in HSE06 and 52% in PBEsol). Of the 34 that were measured at 0.3 eV or more, it gave 33 the right sign and 1 almost no shift, but it gave the smaller shift of Si–H in silicon the wrong sign. All are lines of O, C, Si, Ge or As, so no metal's line was checked, and none was measured at a lone defect in a bulk crystal. They are of the same bond at a surface, at an interface or in a film, where its strain, screening and charge differ. Our shift was too large in 13 of the 14 where our defect was charged (mostly O–H), and too small in 15 of the 22 where it was neutral. On 6 shifts between two forms of a guest, mostly in heavily doped or implanted samples, r²SCAN's mean miss was 2.55 eV (89%), with every sign right. Most of that miss is from two shifts in SiO₂ between forms of opposite charge, which it made about 2.5 times too large.", "known_error": "In our tests in r²SCAN, a cell about twice as large moved 35 shifts at 16 charged defects by a mean 0.02 eV (1.5% of their mean size) and at most 0.08, and 12 shifts at 6 neutral ones by a mean 0.04 eV (6%) and at most 0.15, at a deep defect in silicon. A cutoff of 600 eV with harder PAW files for the light elements moved 20 shifts by a mean 0.01 eV (0.7%). Like atoms' core levels in the perfect cells differ by up to 0.04 eV, and mostly by under 0.01, so a shift of under 0.1 eV means little. Searching 61 defects again, with three times the random moves, found a lower state at 7 of their 183 stable charges (4%).", "notes": ["In our tests on a few gas molecules, this PAW file for Hf, with its frozen core, made Hf 4f shifts from the HfO₂ molecule's line about 0.3 eV (19%) larger than all-electron ΔSCF's in PySCF."], "lines": [{"line": "O 1s", "atom": "O2", "which": "part of the defect itself, on no site of O's own or sharing one", "neighbours_in_r²SCAN": "2 O at 1.47 to 1.51 Å and 2 Hf at 2.29 to 2.54 Å", "Bader_charge_in_r²SCAN_e": -0.17, "against": "the mean line of O's sites in the perfect crystal", "note": "With the hole the lowest empty level lies only 0.04 eV in PBEsol above the highest filled one, at this k-point, and the far atoms feel only part of the charge that they do of a hole in the perfect crystal (69% in r²SCAN). So some charge may have fallen towards that hole, or another final state may lie close by, and this shift is less sure.", "shift_eV": {"r²SCAN": 5.17, "HSE06": 5.67, "PBEsol": 4.88}, "agreement_between_methods": "The three methods agree on the sign. They span 0.79 eV, or 15% of their mean size.", "parts_in_r²SCAN_eV": {"initial_state": 5.9, "screening": -0.73}, "alignment_and_images_included_in_r²SCAN_eV": 0.46, "reference_sites_in_r²SCAN": [{"share": 0.5, "neighbours": "4 Hf at 2.14 to 2.25 Å", "Bader_charge_e": -1.35, "shift_from_the_mean_eV": 0.24}, {"share": 0.5, "neighbours": "3 Hf at 2.04 to 2.14 Å", "Bader_charge_e": -1.29, "shift_from_the_mean_eV": -0.24}]}, {"line": "Hf 4f", "atom": "Hf8", "which": "the Hf whose bonds the defect changes most, or one of several such, which is on or near a site of its own, 2.3 Å from the nearest part of the defect", "neighbours_in_r²SCAN": "8 O at 2.05 to 2.29 Å", "Bader_charge_in_r²SCAN_e": 2.63, "against": "the line of Hf in the perfect crystal", "shift_eV": {"r²SCAN": 0.75, "HSE06": 0.83, "PBEsol": 0.67}, "agreement_between_methods": "The three methods agree on the sign. They span 0.16 eV, or 21% of their mean size.", "parts_in_r²SCAN_eV": {"initial_state": 0.77, "screening": -0.02}, "alignment_and_images_included_in_r²SCAN_eV": 0.46, "reference_sites_in_r²SCAN": [{"neighbours": "7 O at 2.04 to 2.25 Å", "Bader_charge_e": 2.65}]}], "structure_in_r²SCAN": {"shape": "One O lies between the sites, with 1 O at 1.49 Å and 3 Hf at 2.16 to 2.86 Å. One O lies between the sites, with 2 O at 1.47 to 1.51 Å and 2 Hf at 2.29 to 2.54 Å. Those two atoms are 3.84 Å apart.", "largest_force_eV_per_Å": 0.03, "triplet_above_the_closed_shell_at_this_structure_and_k_point_eV": 3.18, "nearest_and_most_shifted_atoms": {"columns": "atom, x, y and z (Å from the defect's middle), Bader charge (e), and initial-state shift (eV; Hf 4f and O 1s) from its own site in the perfect crystal, or for one of the defect's own atoms from its reference", "rows": ["O1 -0.067 1.114 1.562 -0.69 +2.43", "O2 0.067 -1.114 -1.562 -0.17 +5.90", "O3 -0.260 -2.465 -1.094 -0.69 +3.75", "O4 -0.551 0.458 2.814 -0.71 +3.06", "O5 0.159 -0.231 -0.342 -0.70 +3.62", "Hf6 0.937 -0.789 1.769 +2.65 +0.75", "Hf7 -2.053 1.952 2.242 +2.67 +0.62", "Hf8 -1.857 -1.047 -0.318 +2.63 +0.77", "O9 0.045 -1.852 -3.769 -1.26 +0.41", "O10 0.590 0.907 -2.749 -1.27 +0.36", "Hf11 1.725 -0.682 -3.435 +2.67 +0.42", "O12 -0.942 3.557 1.574 -1.27 +0.23", "O13 2.411 -2.183 -2.024 -1.34 +0.29", "O14 2.406 0.429 0.761 -1.35 +0.41", "O15 -2.297 0.407 -1.764 -1.34 +0.45", "O16 -2.712 0.434 0.852 -1.33 +0.65", "Hf17 1.373 1.589 -0.866 +2.66 +0.67"]}, "primitive_cell_Å": ["5.1136 0.0000 -0.0068", "0.0000 5.1816 0.0000", "-0.8647 0.0000 5.2237"], "supercell_matrix": [[-1, 2, -1], [1, 2, 1], [2, -1, -1]], "nearest_image_Å": 12.4}, "run_times": ["r²SCAN relaxation in VASP, with core levels and a triplet's single point (146 atoms): 1,427 s on 16 vCPUs (AMD EPYC).", "r²SCAN relaxation of the perfect cell in VASP, with core levels and Bader charges (144 atoms): 341 s on 16 vCPUs (AMD EPYC).", "r²SCAN single point in VASP, and its Bader charges in critic2, 2 runs (144 to 146 atoms): 274 to 384 s each on 16 vCPUs (AMD EPYC).", "r²SCAN single points without a core hole and with each, in VASP, from a semilocal warm-up, 3 runs (144 to 146 atoms): 580 to 891 s each on 16 vCPUs (AMD EPYC, Intel Xeon).", "HSE06 single point without a core hole, in VASP, from a semilocal warm-up, 2 runs (144 to 146 atoms): 1,096 to 1,773 s each on 16 vCPUs (AMD EPYC, Intel Xeon).", "HSE06 single point with a core hole, in VASP, from a semilocal warm-up, 5 runs (144 to 146 atoms): 1,254 to 3,293 s each on 16 vCPUs (AMD EPYC, Intel Xeon).", "PBEsol single points without a core hole and with each, in VASP, from a semilocal warm-up, 3 runs (144 to 146 atoms): 370 to 549 s each on 16 vCPUs (AMD EPYC).", "PBEsol single point without a core hole, in VASP, from a semilocal warm-up (144 atoms): 222 s on 16 vCPUs (AMD EPYC)."]}